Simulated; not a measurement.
{"formula": "KTlTcCl6", "space_group": "P-31c", "property": "band gap", "method": {"name": "HSE06, without phonons or spin–orbit coupling", "program": "dft", "known_error": "In our one test on a magnet of a 4d or 5d metal HSE06's gap was about 2 eV wider than the measured one, and in 44 magnetic insulators of 3d metals it missed by 0.7 eV on average."}, "notes": ["HSE06's band edges were sought on its k-mesh, at points where the ground state's bands lie at or near their edges, and where its own levels pointed to a narrower gap. So a place that symmetry doesn't fix is usually taken from those bands, and is only rough.", "Excitations within a partly filled d shell can absorb light far below this gap.", "Spin–orbit coupling, which is left out, may change this gap.", "Coordinates of k are in the reciprocal axes of the conventional cell.", "The remaining notes are on the crystal's structure and ground state.", "r²SCAN+rVV10 can choose the wrong magnetic order, or give one to a crystal that really has none."], "values": {"band_gap_eV": 2.82, "gap_type": "indirect, but nearly direct", "valence_top_at": "Γ", "conduction_bottom_at": "near k = (0, 0, 0.33)", "least_direct_gap_eV": 2.84, "least_direct_gap_at": "Γ", "band_gap_with_spin_orbit_eV": null}, "structure": {"cell": {"a": 7.441, "c": 11.177}, "sites": [["K", "2c", "1/3", "2/3", 0.25], ["Tl", "2b", 0, 0, 0], ["Tc", "2d", "2/3", "1/3", 0.25], ["Cl", "12i", 0.0737, 0.4077, 0.6278]], "relaxed_in": "r²SCAN+rVV10", "starting_structure": "a calculated one from the Alexandria database"}, "ground_state": {"method": "r²SCAN+rVV10", "program": "dft", "energy_above_hull_meV_per_atom": 91, "band_gap_eV": 1.99, "band_gap_with_spin_orbit_eV": 1.93, "magnetic_order": "antiferromagnetic"}, "notes_on_the_results": {"notes": ["At their nearest, the two edges' k-points lie 0.19 Å⁻¹ apart.", "HSE06 with spin–orbit coupling isn't set up here for magnets. The change that the coupling makes in r²SCAN+rVV10 would leave a gap of 2.76 eV, but what it does to this partly filled shell there needn't hold in HSE06."]}, "run_times": {"this_property": ["HSE06 single point with band energies (18 atoms, 18 k-points, bands at 4 k-points, spin-polarised): 61 s on 16 vCPUs (AMD EPYC)."]}}